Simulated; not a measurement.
{"formula": "TeSe2", "space_group": "P2_1", "property": "spontaneous polarisation and its reversal", "method": {"name": "r²SCAN+rVV10, by the Berry phase along a path from a relaxed non-polar structure, at 0 K", "program": "The DFT code, with our own scripts for that structure, the path, the branch and the barrier", "known_error": "In our tests on 22 ferroelectric phases, the polarisation at 0 K was typically 28% from the one measured at finite temperature and usually too high, by half or more in all five with barriers under 5 meV per atom. At worst it was 6.6 times the measured one in SrBi₂Ta₂O₉ and 3.5 times in Sn₂P₂S₆, or 1.9 and 2.3 times other published values, which we took up only after seeing those misses. No measurement tests the barrier or the field."}, "notes": ["The polarisation by this route is the change from the reference, a non-polar structure halfway to the reversed crystal, on the one branch that the Berry phase follows over 6 points of a path from there to the crystal, which are interpolated and not relaxed. It is the charge that this route carries, and one that moves other atoms, or turns whole molecules, can give another size or the opposite sign.", "The reference was relaxed with its symmetry held, and is given with its own axes, origin and order of sites.", "The shifts of the crystal's sites run from the reference to the crystal, and are measured from the mean of the Se atoms.", "The reference is the top of the path. Another route could be easier.", "The ideal field comes from the path's steepest slope of the energy against the polarisation, with the whole crystal turning over at once. Real crystals switch at far lower fields, by moving the walls between domains, if they don't break down first.", "Of four far references that were found, DFT was given only the one that a learned potential, PET-OMat, chose after relaxing each itself. No value here is the potential's.", "References were sought only in the crystal's primitive cell. An antipolar order that needs a larger cell wasn't tried, and could lie far lower, even below the crystal.", "The values leave out spin–orbit coupling.", "The remaining notes are on the crystal's structure and ground state.", "Without spin–orbit coupling, a narrow gap in r²SCAN+rVV10 of a compound of Sb, Te, Hg or Tl can be too wide as well as too narrow."], "caution": "Some of these results are doubtful; see the notes after them.", "values": {"spontaneous_polarisation_μC_per_cm2": null, "switching_barrier_upper_bound_meV_per_atom": 12.3, "polar_well_depth_upper_bound_meV_per_atom": -5.1, "ideal_switching_field_upper_bound_MV_per_cm": 2.0, "polarisation_by_this_route_μC_per_cm2": 50.4, "its_components_along_the_axes_μC_per_cm2": {"b": 50.4}, "quanta_between_branches_μC_per_cm2": {"b": 35.6}, "shifts_along_the_polarisation_Å": {"Te": 0.44, "Se1": 0.01, "Se2": -0.01}, "reference_band_gap_eV": 0.69, "reference_energy_above_the_crystal_meV_per_atom": 12.3, "reference_structure": {"space_group": "P2_1/m", "cell": {"a": 5.195, "b": 3.93, "c": 9.05, "beta": 100.94}, "sites": [["Te", "2e", 0.0984, 0.25, 0.2321], ["Se", "2e", 0.2818, 0.25, 0.8697], ["Se", "2e", 0.5123, 0.25, 0.6651]]}}, "structure": {"cell": {"a": 5.245, "b": 4.15, "c": 8.799, "beta": 102.66}, "sites": [["Te", "2a", 0.0989, 0, 0.2296], ["Se", "2a", 0.2839, 0.8975, 0.8781], ["Se", "2a", 0.489, 0.391, 0.331]], "relaxed_in": "r²SCAN+rVV10", "starting_structure": "a calculated one from the Alexandria database"}, "ground_state": {"method": "r²SCAN+rVV10", "program": "dft", "energy_above_hull_meV_per_atom": 28, "magnetic_order": "none"}, "notes_on_the_results": {"notes": ["The polarisation is given as this route's and not as the crystal's, since its atoms are all chalcogens, whose order alone may make it polar. The crystal's own distortion may give far less.", "The path has a gap at every point that was calculated.", "The search went on to far references, which take a large shear, or a shift of over 1.2 Å for some atom or 0.56 Å as a root mean square. Their paths' values are printed only for comparison, since a real crystal may well not switch by so long a route.", "A far one, in space group C2/m, lies 5.1 meV per atom below the crystal, which is lower than any near one, and so sets the depth of the polar well. Its unrelaxed path's barrier is 14.0 meV per atom from the crystal's side and 19.1 from that lower structure's, and it carries 50.4 μC/cm².", "A far reference lies below the crystal, so the crystal is at best metastable.", "The remaining notes are on the crystal's structure and ground state.", "The crystal lies 28 meV per atom above another structure of this formula, one from the Materials Project in space group C2."]}, "run_times": {"this_property": ["r²SCAN+rVV10 relaxation, 2 runs (6 atoms, 48 k-points): 22 s (11 steps) and 27 s (12 steps) on 4 vCPUs (Intel Xeon).", "r²SCAN+rVV10 relaxation, 4 runs (6 atoms): from 11 s (108 k-points, 10 steps) to 18 s (210 k-points, 7 steps) on 16 vCPUs (AMD EPYC), summing to 56 s.", "r²SCAN+rVV10 single point with band energies (6 atoms, 120 k-points, bands at 214 k-points): 9 s on 16 vCPUs (AMD EPYC).", "r²SCAN+rVV10 single point with band energies, 6 runs: from 7 s (3 atoms, 288 k-points, bands at 15 k-points) to 22 s (6 atoms, 120 k-points, bands at 79 k-points) on 4 vCPUs, summing to 85 s.", "r²SCAN+rVV10 single point with Berry-phase polarisation, 15 runs (6 atoms, 440 k-points): 8 to 13 s each on 16 vCPUs (AMD EPYC), summing to 2.8 min.", "The learned potential PET-OMat, screening of polarisation-switching paths (6 atoms, 4 paths): 21 s on 4 vCPUs (AMD EPYC).", "r²SCAN+rVV10 single point (3 atoms, 480 k-points): 8 s on 4 vCPUs (AMD EPYC).", "Together these used 73 vCPU-minutes."]}}